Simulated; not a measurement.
{"formula": "Ti2Mn2Ir2GaAl", "space_group": "C222", "property": "band gap and magnetic moments under pressure", "method": {"name": "r²SCAN, from cells of slightly less and more volume with the shape and atoms relaxed, at 0 K", "program": "dft", "known_error": "In our tests of r²SCAN on nine mostly stiff crystals without moments, the gap's dE/d ln V was on average 1.0 eV from the measured one and its dE/dP 7 meV per GPa, though a soft crystal's error per GPa can be many times that, and those tests say nothing of a magnet's slopes."}, "notes": ["The slopes leave out spin–orbit coupling, which can change them.", "The remaining notes are on the crystal's structure and ground state.", "r²SCAN can choose the wrong magnetic order, or give one to a crystal that really has none."], "caution": "Some of these results are doubtful; see the notes after them.", "structure": {"cell": {"a": 5.88, "b": 6.249, "c": 6.277}, "sites": [["Ti", "2a", 0, 0, 0], ["Ti", "2c", 0.5, 0, 0.5], ["Mn", "4k", 0.25, 0.25, 0.7515], ["Ir", "4k", 0.25, 0.25, 0.2539], ["Ga", "2b", 0, 0.5, 0], ["Al", "2d", 0, 0, 0.5]], "relaxed_in": "r²SCAN", "starting_structure": "a calculated one from the Open Quantum Materials Database"}, "values": {"gap_slope_with_pressure_meV_per_GPa": -3.5, "gap_slope_with_log_volume_eV": 0.59, "least_direct_gap_slope_with_log_volume_eV": 1.09, "log_moment_slope_with_log_volume": 0.81, "hydrostatic_bulk_modulus_GPa": 168}, "ground_state": {"method": "r²SCAN", "program": "dft", "energy_above_hull_meV_per_atom": 13, "band_gap_eV": 0.09, "band_gap_with_spin_orbit_eV": 0.09, "magnetic_order": "antiferromagnetic"}, "notes_on_the_results": {"notes": ["With 1% less and more volume (steps of 0.01 in ln V), and the shape and atoms relaxed, in the same magnetic order, the pressure changes by +1.71 and −1.64 GPa, which is a bulk modulus of 168 GPa. Each 1% of volume changes a by 0.30%, b by 0.34% and c by 0.36%.", "The r²SCAN gap changes by −6 meV when squeezed and by +6 meV when stretched, so dE/d ln V is 0.59 eV and dE/dP is −3.5 meV per GPa.", "The least direct gap changes by −11 meV when squeezed and by +11 meV when stretched, so its dE/d ln V is 1.09 eV and its dE/dP is −6.5 meV per GPa.", "The integral of the spin density's size, which is 1.05 μB per atom, changes by −0.83% when squeezed and by +0.80% when stretched, so d ln m/d ln V is 0.81.", "A slope of under 1 eV in the volume is within the method's error, so even its sign is unsure.", "The remaining notes are on the crystal's structure and ground state.", "The crystal's relaxation began in space group P-4m2 with 8 atoms in the primitive cell, and didn't keep that symmetry.", "The ground state's band edges weren't searched for again with spin–orbit coupling, so its gap with that may be too wide.", "Calculated moments can open a gap as narrow as this crystal's in one that is really a metal, as r²SCAN's do in TaSe₂, though a real gap may also be wider."]}, "run_times": {"this_property": ["r²SCAN relaxation in a fixed cell, 8 runs (32 atoms, 90 k-points, spin-polarised): from 62 s (1 step) to 1.8 min (3 steps) on 16 vCPUs (AMD EPYC), summing to 11 min.", "r²SCAN single point with band energies, 3 runs (32 atoms, 90 k-points, bands at 87 k-points, spin-polarised): 2.0 to 2.5 min each on 16 vCPUs (AMD EPYC), summing to 6.9 min.", "Together these used 4.7 vCPU-hours."]}}